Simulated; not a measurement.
{"formula": "Li2Te", "space_group": "Fm-3m", "property": "a structure, formation energy and energy above competing phases from up to four learned potentials", "method": {"name": "a look by learned potentials, starting from the crystal as relaxed in r²SCAN", "program": "UPET 0.3.1; MACE 0.3.16; ASE 3.30", "run_in": "the learned potential PET-MAD", "as_run": ["Learned potentials relaxed the crystal again, with its symmetry kept, so the structure and all values here come from their relaxations and not from DFT's. They give no moments and no gap. This is PET-MAD's structure."], "in_general": "Up to four learned potentials, and not DFT, relax the crystal, its elements and its likeliest competing phases: PET-MAD 1.6 and PET-OMATPES, which learned r²SCAN, and PET-OMat and MACE-MPA-0, which learned PBE. The first that suits it gives the values. None has dispersion or tells magnetic orders apart. For nine in ten dense, nonmagnetic crystals, volume was within 1% of r²SCAN's, and energy above competing phases within 25 meV per atom. ASE relaxes each structure, and our own scripts compare their energies. A gas is taken as a solid, with a fixed correction to r²SCAN's gas in the potentials that learned that functional."}, "notes": ["potential | learned from | space group | volume (Å³ per atom) | formation energy (eV per atom) | height above the lowest mixture (meV per atom)", "Fixed settings of the potentials' relaxations of a crystal and its competing phases, unless a run says otherwise: BFGS moves the atoms and the cell together, in steps of up to 0.15 Å, until the forces are under 0.003 eV/Å or ten energies in a row lie within 0.04 meV per atom. It stops after 300 steps, or fewer in a cell of over 20 atoms, and has then settled only if its energy moved by under 2 meV per atom in the last fifth of those steps."], "structure": {"cell": {"a": 6.512}, "sites": [["Li", "8c", 0.25, 0.25, 0.25], ["Te", "4a", 0, 0, 0]], "relaxed_in": "r²SCAN", "starting_structure": "a measured one from the Crystallography Open Database"}, "values": {"volume_in_a_learned_potential_at_its_own_relaxed_structure_in_Å³_per_atom": 22.84, "formation_energy_in_a_learned_potential_at_its_own_relaxed_structures_in_eV_per_atom": -1.206, "energy_above_competing_phases_in_a_learned_potential_at_its_own_relaxed_structures_in_meV_per_atom": -249}, "notes_on_the_results": {"notes": ["Learned potentials relaxed the crystal again, with its symmetry kept, so the structure and all values here come from their relaxations and not from DFT's. They give no moments and no gap. This is PET-MAD's structure.", "Relaxed Li₂Te: space group Fm-3m, 3 atoms in the primitive cell, 22.84 Å³ per atom, 3.43 g/cm³", "{\"group\": \"Fm-3m\", \"cell\": {\"a\": 6.495}, \"sites\": [[\"Li\", \"8c\", 0.25, 0.25, 0.25], [\"Te\", \"4a\", 0, 0, 0]]}", "Neighbours: Li has 4 Te at 2.81 Å [LiTe₄ tetrahedron]. Te has 8 Li at 2.81 Å [TeLi₈ cube]. The shortest Li–Li distance is 3.25 Å.", "PET-MAD | r²SCAN | Fm-3m | 22.84 | −1.206 | −249", "PET-OMATPES | r²SCAN | Fm-3m | 22.90 | −1.216 | −240", "PET-OMat | PBE | Fm-3m | 23.01 | −1.052 | −211", "MACE-MPA-0 | PBE | Fm-3m | 23.01 | −1.055 | −222", "Each potential's energies are on its own scale. It relaxed the elements too, and the listed phases that were likeliest to compete: 2 compounds of other formulas. In PET-MAD the energy above these competing phases is −249 meV per atom, which is the height above the mixture.", "In each potential, the lowest mixture is 67% Li₅Te₃ (structure by analogy, space group I4/mcm) and 33% Li₃Te (from the Materials Project, space group P6_3/mmc), by atoms.", "Relaxing the crystal took 2 steps in PET-MAD, 2 steps in PET-OMATPES (from PET-MAD's result), 0 steps in PET-OMat and 0 steps in MACE-MPA-0."]}, "run_times": {"this_calculation": ["The learned potentials MACE-MPA-0, PET-MAD, PET-OMat and PET-OMATPES, relaxation in each, 7 runs: from 17 s (3 atoms) to 40 s (16 atoms) on 4 vCPUs, summing to 3.1 min."]}}